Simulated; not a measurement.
{"material": "amorphous In₅₃Al₂₁Zn₁₆Sn₁₀ oxide", "nominal_atomic_percent": {"Al": 8.5, "In": 21.46, "O": 59.51, "Sn": 4.05, "Zn": 6.48}, "how_its_cells_were_made": "The learned potential PET-MAD-S 1.6 cooled 6 melts of about 100 atoms (starting temperature 3000 to 3600 K) at 65 to 79 K/ps, with its pressure corrected to DFT's, to 45% of their starting temperature, and then to 300 K in a few ps. VASP, in r²SCAN+rVV10 without spin, then relaxed each glass's atoms and volume at 0 K. Springs kept the hot anions from pairing. So fast a quench leaves more disorder than a real glass has, and the composition may really crystallise or unmix.", "cell": "Number 2 of 6. One cell's values scatter about the glass's.", "atoms_in_the_cell": {"Al": 8, "In": 22, "O": 60, "Sn": 4, "Zn": 7}, "structure": {"method": "A learned potential's quench, last relaxed in r²SCAN+rVV10 by our DFT code.", "cubic_cell_side_angstrom": 10.745, "positions_angstrom": {"Al": [[6.97, 9.81, 5.4], [8.91, 6.88, 5.38], [9.32, 0.63, 4.82], [4.76, 9.33, 0.31], [6.47, 4.75, 8.68], [2.02, 7.23, 1.17], [0.79, 1.07, 0.47], [4.1, 4.83, 0.06]], "In": [[6.77, 4.08, 1.01], [6.25, 7.23, 6.59], [3.87, 1.52, 0.67], [7.06, 1.07, 10.14], [9.99, 3.68, 5.99], [9.28, 10.3, 1.96], [9.17, 2.91, 2.62], [1.62, 9.51, 6.15], [3.69, 4.36, 6.46], [4.23, 0.84, 6.01], [3.48, 6.9, 4.64], [9.19, 6.11, 8.36], [9.45, 3.15, 9.54], [5.86, 7.89, 2.84], [1.42, 4.44, 9.73], [1.42, 1.47, 7.9], [3.54, 6.8, 8.68], [2.21, 9.44, 9.2], [7.5, 7.88, 10.21], [8.97, 10.06, 7.99], [9.24, 6.31, 1.74], [1.3, 1.61, 3.61]], "O": [[2.95, 10.57, 7.33], [10.08, 10.05, 3.93], [9.35, 8.14, 8.92], [2.68, 5.84, 0.01], [10.65, 1.71, 5.22], [9.01, 8.31, 1.1], [5.47, 2.25, 2.0], [1.35, 7.94, 10.36], [4.69, 10.45, 1.97], [6.24, 3.16, 9.84], [10.47, 4.06, 3.89], [5.68, 9.24, 6.48], [4.28, 6.52, 6.61], [7.62, 5.78, 5.84], [2.32, 5.18, 7.98], [2.0, 0.65, 9.82], [8.25, 1.24, 3.5], [10.12, 5.98, 6.43], [8.0, 3.09, 5.58], [1.44, 7.81, 5.06], [5.83, 0.59, 4.8], [7.2, 9.77, 9.17], [7.42, 0.17, 1.21], [9.43, 6.93, 3.74], [0.16, 3.13, 7.78], [4.88, 3.65, 4.73], [8.44, 2.85, 0.66], [10.61, 1.48, 2.1], [7.75, 5.89, 0.41], [2.21, 0.69, 1.68], [3.11, 2.42, 6.96], [8.12, 8.33, 5.98], [10.31, 10.59, 0.1], [8.21, 0.18, 6.12], [7.66, 4.38, 2.97], [3.4, 8.5, 1.09], [6.04, 8.26, 0.85], [7.06, 9.44, 3.62], [4.93, 4.85, 1.56], [10.27, 5.19, 9.83], [4.28, 8.7, 9.34], [3.48, 3.23, 10.21], [2.78, 6.33, 2.72], [5.63, 1.18, 7.64], [2.15, 5.19, 5.17], [5.66, 6.35, 4.21], [2.5, 0.1, 4.47], [8.17, 4.24, 8.29], [0.56, 2.68, 10.48], [2.37, 3.28, 2.92], [1.24, 8.64, 2.27], [5.02, 0.25, 10.24], [0.51, 5.92, 1.69], [0.25, 10.43, 7.49], [5.03, 5.52, 9.51], [2.0, 7.97, 7.67], [5.6, 4.03, 7.3], [4.17, 8.67, 3.89], [8.5, 1.4, 8.64], [7.04, 6.59, 8.46]], "Sn": [[6.33, 0.57, 2.85], [2.91, 9.69, 2.69], [1.39, 5.0, 3.26], [6.69, 4.45, 4.75]], "Zn": [[5.41, 10.01, 8.28], [10.41, 8.67, 10.51], [4.29, 3.65, 2.91], [1.27, 6.41, 6.67], [4.69, 2.63, 8.58], [0.07, 8.26, 3.71], [7.32, 2.02, 7.06]]}}, "density": {"method": "The volume that VASP's r²SCAN+rVV10 gave after the learned potential's quench.", "known_error": "It was 4% from the measured density (root mean square) in 45 oxide glasses and dense films.", "g_per_cm3": 6.2}, "thermal_conductivity": {"method": "Calculated by the harmonic theory of Allen and Feldman, in r²SCAN+rVV10 without spin, by our plane-wave PAW DFT code. That relaxed the cell's atoms again at its volume, to 0.003 eV/Å, and found its force constants by perturbation theory, at 500 eV and Γ. They were interpolated to 4×4×4 wavevectors, with the long-ranged forces of the Born charges. A mode's diffusivity sums its couplings to the others by the heat flux, and we gave that sum's delta function a Gaussian's standard deviation of 1.1 meV, which is four spacings of the lower half of the modes. The modes have Bose–Einstein statistics, and the structure is frozen at every temperature. Anharmonicity, the long free paths of sound waves, any electrons' heat and a film's interfaces are left out.", "known_error": "It usually reads low, and it failed its check on films. For about 55 bulk oxide glasses at room temperature, it gave a median 0.8 of the measured value, and 0.65 to 1.1 for eight in ten. About a quarter of those were measured as diffusivities, which we multiplied by our own heat capacities. For 19 oxide and nitride films the median was 0.8 too, but that range was 0.5 to 1.6, and it predicted the changes between one laboratory's films no better than assuming none. In–Zn and In–Ga–Zn oxides read 0.45 to 0.75, and no oxide of Hf or Zr could be checked. Other temperatures are nearly unchecked, and the cold values can be much lower still, as Si₃N₄'s was at 100 K.", "cautions": ["Some of these results are doubtful; see the notes after them."], "at_300_k_w_per_m_k": 0.782, "along_x_y_and_z_at_300_k_w_per_m_k": [0.773, 0.789, 0.785], "by_temperature_w_per_m_k": {"100 K": 0.429, "150 K": 0.567, "200 K": 0.665, "250 K": 0.734, "300 K": 0.782, "400 K": 0.841, "500 K": 0.873, "600 K": 0.892}, "notes_on_the_results": {"cautions": ["In this cell, some interpolated modes away from Γ are imaginary, and are left out."]}}, "dielectric_response": {"method": "Perturbation theory in r²SCAN+rVV10 by our DFT code, on a shifted 2×2×2 mesh, with the ions' part from the harmonic modes at Γ. One soft mode can dominate that part in a cell.", "known_error": "These weren't themselves checked against measurements. In 356 oxide cells both constants were a median 2% above those of a method in VASP, whose static constant erred by about 25% against measured oxides. That one was 1.6 to 1.8 times too high for five of nine films with much La or Zr, and only 0.4 to 0.6 of the four highest measured constants, those of Nb₂O₅, SrTa₂O₆, LaLuO₃ and a bismuth borate.", "electronic_dielectric_constant": 4.2, "static_dielectric_constant": 15.1, "mean_born_charges_e": {"Al": 2.87, "In": 3.26, "O": -2.09, "Sn": 3.95, "Zn": 2.15}}, "run_times": ["r²SCAN+rVV10 relaxation, perturbation theory with a field and Allen–Feldman sums in our DFT code (101 atoms): 579 s on 16 vCPUs (AMD EPYC)."]}